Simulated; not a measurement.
{"formula": "MgHg2S3", "space_group": "Cmc2_1", "property": "infrared spectrum", "method": {"name": "r²SCAN+rVV10, from the harmonic vibrations at Γ and the Born charges, with the response to a field in r²SCAN", "program": "dft", "known_error": "In our tests of r²SCAN on 200 measured infrared and Raman lines of 41 crystals, half of the frequencies were within 1.6% and nine in ten within 7%, soft ones worst, but no intensity was compared with a measurement."}, "notes": ["By symmetry, the optical modes are 8A2, seen in Raman spectra alone; and 9A1 + 7B1 + 9B2, seen in both Raman and infrared spectra.", "Only a few kinds of bond are examined in naming a mode's motion, so it may also stretch others.", "The lines are at their harmonic, transverse frequencies. Stability away from Γ wasn't calculated. Intensities are areas, averaged over directions and for a mole of the formula as it's written. A relative one has the largest as 100, and is null where symmetry forbids the line. Brackets give the direction of the field that is absorbed. Only the main shares of the kinetic energy are given.", "The values leave out spin–orbit coupling.", "The remaining notes are on the crystal's structure and ground state.", "Without spin–orbit coupling, a narrow gap in r²SCAN+rVV10 of a compound of Sb, Te, Hg or Tl can be too wide as well as too narrow."], "structure": {"cell": {"a": 12.297, "b": 7.113, "c": 6.719}, "sites": [["Mg", "4a", 0, 0.1656, 0], ["Hg", "8b", 0.1652, 0.3282, 0.4989], ["S", "4a", 0, 0.1514, 0.3625], ["S", "8b", 0.1608, 0.3306, 0.8799]], "relaxed_in": "r²SCAN+rVV10", "starting_structure": "a calculated one from the Alexandria database"}, "values": {"infrared_active_lines": 25, "strongest_line_cm-1": 217, "its_intensity_km_per_mol": 348, "total_intensity_km_per_mol": 2161, "highest_polar_longitudinal_frequency_cm-1": 379, "lines": [{"frequency_cm-1": 24, "symmetry": "A2", "relative_intensity": null, "raman_active": true, "kinetic_energy": "Hg 91%"}, {"frequency_cm-1": 25, "symmetry": "A1 (∥ c)", "relative_intensity": 0, "raman_active": true, "kinetic_energy": "Hg 91%"}, {"frequency_cm-1": 33, "symmetry": "B1 (∥ a)", "relative_intensity": 0, "raman_active": true, "kinetic_energy": "Hg 96%"}, {"frequency_cm-1": 34, "symmetry": "A2", "relative_intensity": null, "raman_active": true, "kinetic_energy": "Hg 95%"}, {"frequency_cm-1": 46, "symmetry": "B2 (∥ b)", "relative_intensity": 1, "raman_active": true, "kinetic_energy": "Hg 89%"}, {"frequency_cm-1": 47, "symmetry": "A1 (∥ c)", "relative_intensity": 2, "raman_active": true, "kinetic_energy": "Hg 86%"}, {"frequency_cm-1": 51, "symmetry": "B1 (∥ a)", "relative_intensity": 4, "raman_active": true, "kinetic_energy": "Hg 84%"}, {"frequency_cm-1": 57, "symmetry": "A2", "relative_intensity": null, "raman_active": true, "kinetic_energy": "Hg 84%"}, {"frequency_cm-1": 63, "symmetry": "B2 (∥ b)", "relative_intensity": 1, "raman_active": true, "kinetic_energy": "Hg 82%"}, {"frequency_cm-1": 89, "symmetry": "A1 (∥ c)", "relative_intensity": 18, "raman_active": true, "kinetic_energy": "S 46%, Mg 36%, Hg 17%"}, {"frequency_cm-1": 126, "symmetry": "B2 (∥ b)", "relative_intensity": 23, "raman_active": true, "kinetic_energy": "S 41%, Hg 35%, Mg 24%"}, {"frequency_cm-1": 135, "symmetry": "B1 (∥ a)", "relative_intensity": 35, "raman_active": true, "kinetic_energy": "S 45%, Hg 33%, Mg 22%"}, {"frequency_cm-1": 156, "symmetry": "A2", "relative_intensity": null, "raman_active": true, "kinetic_energy": "S 48%, Mg 34%, Hg 18%"}, {"frequency_cm-1": 165, "symmetry": "A1 (∥ c)", "relative_intensity": 12, "raman_active": true, "kinetic_energy": "S 55%, Mg 28%, Hg 17%"}, {"frequency_cm-1": 199, "symmetry": "B2 (∥ b)", "relative_intensity": 29, "raman_active": true, "kinetic_energy": "S 61%, Mg 30%"}, {"frequency_cm-1": 217, "symmetry": "A1 (∥ c)", "relative_intensity": 100, "raman_active": true, "kinetic_energy": "S 86%", "motion": "stretches Hg–S"}, {"frequency_cm-1": 229, "symmetry": "A2", "relative_intensity": null, "raman_active": true, "kinetic_energy": "S 91%", "motion": "stretches Hg–S"}, {"frequency_cm-1": 233, "symmetry": "B2 (∥ b)", "relative_intensity": 67, "raman_active": true, "kinetic_energy": "S 81%", "motion": "stretches Hg–S"}, {"frequency_cm-1": 235, "symmetry": "B1 (∥ a)", "relative_intensity": 71, "raman_active": true, "kinetic_energy": "S 86%", "motion": "stretches Hg–S"}, {"frequency_cm-1": 255, "symmetry": "A2", "relative_intensity": null, "raman_active": true, "kinetic_energy": "S 95%", "motion": "stretches Hg–S"}, {"frequency_cm-1": 256, "symmetry": "A1 (∥ c)", "relative_intensity": 14, "raman_active": true, "kinetic_energy": "S 83%", "motion": "stretches Hg–S"}, {"frequency_cm-1": 263, "symmetry": "B1 (∥ a)", "relative_intensity": 17, "raman_active": true, "kinetic_energy": "S 92%", "motion": "stretches Hg–S"}, {"frequency_cm-1": 265, "symmetry": "A2", "relative_intensity": null, "raman_active": true, "kinetic_energy": "S 98%", "motion": "stretches Hg–S"}, {"frequency_cm-1": 266, "symmetry": "B1 (∥ a)", "relative_intensity": 7, "raman_active": true, "kinetic_energy": "S 95%", "motion": "stretches Hg–S"}, {"frequency_cm-1": 267, "symmetry": "B2 (∥ b)", "relative_intensity": 0, "raman_active": true, "kinetic_energy": "S 97%", "motion": "stretches Hg–S"}, {"frequency_cm-1": 273, "symmetry": "A1 (∥ c)", "relative_intensity": 0, "raman_active": true, "kinetic_energy": "S 96%", "motion": "stretches Hg–S"}, {"frequency_cm-1": 294, "symmetry": "B2 (∥ b)", "relative_intensity": 0, "raman_active": true, "kinetic_energy": "S 98%"}, {"frequency_cm-1": 333, "symmetry": "B2 (∥ b)", "relative_intensity": 51, "raman_active": true, "kinetic_energy": "Mg 62%, S 38%", "motion": "stretches Mg–S"}, {"frequency_cm-1": 341, "symmetry": "A1 (∥ c)", "relative_intensity": 14, "raman_active": true, "kinetic_energy": "Mg 51%, S 49%", "motion": "stretches Mg–S"}, {"frequency_cm-1": 342, "symmetry": "A2", "relative_intensity": null, "raman_active": true, "kinetic_energy": "Mg 56%, S 44%", "motion": "stretches Mg–S"}, {"frequency_cm-1": 346, "symmetry": "B1 (∥ a)", "relative_intensity": 70, "raman_active": true, "kinetic_energy": "Mg 50%, S 50%", "motion": "stretches Mg–S"}, {"frequency_cm-1": 353, "symmetry": "B2 (∥ b)", "relative_intensity": 30, "raman_active": true, "kinetic_energy": "Mg 54%, S 46%", "motion": "stretches Mg–S"}, {"frequency_cm-1": 357, "symmetry": "A1 (∥ c)", "relative_intensity": 55, "raman_active": true, "kinetic_energy": "Mg 50%, S 50%", "motion": "stretches Mg–S"}]}, "ground_state": {"method": "r²SCAN+rVV10", "program": "dft", "energy_above_hull_meV_per_atom": 53, "magnetic_order": "none"}, "notes_on_the_results": {"notes": ["The Born charges, as means over directions and each element's atoms, are 1.95 for Mg, 2.54 for Hg and −2.34 for S."]}, "run_times": {"this_property": ["r²SCAN+rVV10 finite-difference Γ-point phonons with their ground state (12 atoms, 96 k-points): 2.5 min on 16 vCPUs (AMD EPYC).", "r²SCAN DFPT permittivity and Born charges with their ground state (12 atoms, 96 k-points, 384-point k-mesh for the density and further k-points of its own for the field's response): 2.3 min on 16 vCPUs (AMD EPYC).", "Together these used 77 vCPU-minutes."]}}